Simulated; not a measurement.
{"material": "amorphous SiO₂/largely crystalline HfO₂ with an oxide layer of 50% Ga and 50% Sr", "family": "dipole layers between amorphous silica and largely crystalline hafnia", "design": {"dopant": "Sr", "codopant": "Ga", "share": 50}, "added_cations_1e14_per_cm2": {"Ga": 3.63, "Sr": 3.63}, "method": "Learned potentials made this structure. NEP89 quenched the two films, and PET-MAD relaxed them, and then, with every mass set to 25 u, melted the middle of the stack at 5000 K, held it at 3200 K for 4.5 ps, cooled it to 1400 K in 9 ps and then to 100 K, and relaxed it. r²SCAN at 500 eV (PAW, Γ point, dipole correction) then relaxed it for up to 12 steps, towards 0.12 eV/Å. Atoms tagged 0 stayed where the potentials put them, and those tagged 2 moved as one body. The undoped stacks' and crystalline oxides' values were calculated beforehand in the DFT code, with the same PAW files. A threshold shift is the vacuum step of a blank, which is the same stack with a layer of HfO₂, less this stack's.", "check_against_measurements": "This method missed its check: for six elements, differences between mean shifts were 0.32 V off, where 0.25 was allowed and predicting no change gives 0.44. That supports a large change's direction, and not its size. The other quantities are unchecked. No measured shift was compared for Ga. Measured with Sr alone, in other stacks: the most negative of five caps of unknown dose (Kirsch et al., Applied Physics Letters, 2008), whose shifts were 0.25 to 0.6 V in size (Sivasubramani et al., VLSI Symposium 2007).", "limits": "There is no silicon channel, gate metal or fixed charge, and the layer was put at the interface by hand. The potentials have no explicit long-range electrostatics. PET-MAD's energies favour large dipoles more than r²SCAN's do, so it probably exaggerates differences between layers. The slab's free faces can set its gap. The melt's height is fixed by an assumed volume for each oxide, which the added thickness mostly repeats.", "note": "This is one small glass. Its step scatters from glass to glass by 0.6 to 1.2 V, depending on the layer, so only the mean of many is a prediction. A state's shares are as the DFT code divides it among the atoms, and another division would give other shares.", "zero_of_the_shifts": "The blank only adds HfO₂ to HfO₂, which should shift nothing, yet its vacuum step lies 0.26 ± 0.05 V from that of the stack with no layer, for an unknown cause. So the zero of these shifts is unsure by about that much, and those from the blank were mostly more negative than the measured ones.", "threshold_shift_of_all_cells_V": {"mean": -0.615, "standard_error": 0.08, "cells": 128, "mean_from_the_stack_with_no_layer": -0.35}, "r2SCAN": {"vacuum_step_hafnia_less_silica_eV": -2.134, "slab_gap_eV": 3.761, "highest_filled_state_shares": {"O": 0.95, "Si": 0.01, "Hf": 0.02, "Ga": 0.01, "Sr": 0.01}, "lowest_empty_state_shares": {"O": 0.4, "Si": 0.0, "Hf": 0.6, "Ga": 0.0, "Sr": 0.0}, "threshold_shift_V": 0.489, "largest_force_left_eV_per_angstrom": 0.544, "dopants": {"Ga": {"effective_coordination_number": 3.92, "oxygen_bond_angstrom": 1.839, "share_of_its_oxygens_on_Si": 0.47, "share_of_its_oxygens_on_Hf": 0.53}, "Sr": {"effective_coordination_number": 6.36, "oxygen_bond_angstrom": 2.636, "share_of_its_oxygens_on_Si": 0.37, "share_of_its_oxygens_on_Hf": 0.73}}, "Si_O_Si_bridges": 42, "oxygens_on_one_Si": 12, "O_O_bonds": 0}, "structure_from_the_learned_potentials": {"cell_angstrom": [10.5, 10.5, 29.0], "elements": "O O O O O O Si Si Si O O O Si O Si Si Si Si O O O O O Si O O O Si O O Si O O O Si O O O Si O O Si O O O O O Si Si O Si O O O O O Si O O Si O Si O Si Si Si O O Si O O O O Hf Hf O Hf Hf O O Hf O O O Hf O O O O O O O Hf O Hf O O O O O Hf Hf O O O Hf Hf Hf O Hf O Hf O O O Hf O Hf O O O O O Hf O O O O O Hf O O Hf O Hf O O O Hf O O Hf Hf O O Ga O Ga O Sr O Ga O Sr O Ga Sr O O O O Sr", "tags": "110011000000110100011000011101011011011011000001000010111000010101010111122221121222212121222121212221222112111121121212212111122212111111112212111111111111111111", "positions_angstrom": [[0.586, 6.622, 14.98], [2.968, 5.548, 10.682], [2.245, 6.961, 6.073], [9.739, 0.756, 5.286], [0.358, 1.192, 11.017], [7.085, 10.376, 10.461], [4.377, 3.445, 6.854], [8.325, 4.834, 6.634], [2.793, 5.748, 7.001], [3.972, 4.904, 6.222], [1.731, 2.239, 8.924], [9.006, 8.667, 5.614], [4.573, 0.056, 13.572], [4.093, 9.166, 12.801], [6.05, 4.673, 8.862], [7.175, 10.263, 12.128], [5.438, 9.182, 6.69], [8.047, 7.608, 6.411], [8.058, 1.578, 7.057], [1.682, 3.374, 11.32], [3.967, 7.876, 10.582], [2.16, 9.079, 7.823], [0.265, 2.458, 6.863], [9.608, 6.411, 8.645], [4.755, 3.789, 8.414], [7.234, 4.07, 9.856], [7.617, 8.559, 17.699], [0.698, 10.141, 11.303], [3.973, 8.956, 6.015], [3.811, 3.008, 15.607], [6.451, 1.424, 6.934], [8.403, 0.479, 12.89], [0.89, 3.932, 15.12], [10.213, 9.863, 7.493], [8.752, 4.308, 10.463], [9.918, 3.317, 9.867], [1.187, 9.284, 5.416], [5.46, 5.944, 9.672], [2.543, 4.585, 11.893], [9.506, 5.06, 7.747], [9.275, 5.852, 10.134], [1.462, 5.342, 14.607], [5.422, 9.258, 8.333], [1.712, 4.614, 7.473], [3.032, 2.526, 6.74], [6.487, 8.022, 6.284], [5.645, 2.652, 6.222], [3.932, 6.477, 9.792], [9.346, 2.083, 6.197], [3.34, 6.514, 8.314], [2.411, 8.58, 6.287], [6.914, 4.845, 7.481], [7.074, 8.687, 12.471], [8.411, 7.38, 8.02], [0.225, 9.335, 9.956], [0.304, 9.707, 12.792], [0.786, 2.528, 10.26], [0.404, 7.352, 8.416], [8.251, 6.157, 5.697], [1.647, 2.975, 7.495], [6.047, 0.08, 6.131], [3.726, 9.343, 11.192], [5.942, 1.275, 8.467], [3.877, 4.528, 16.221], [10.173, 9.781, 5.872], [5.824, 10.451, 9.416], [8.738, 3.546, 5.713], [4.554, 10.469, 10.409], [0.667, 8.96, 8.437], [3.634, 4.463, 17.815], [2.272, 9.909, 11.16], [2.939, 5.546, 15.336], [5.356, 5.09, 15.887], [2.099, 4.409, 22.182], [9.096, 4.403, 22.188], [0.347, 0.268, 21.89], [0.352, 6.992, 23.283], [7.63, 8.002, 19.644], [9.399, 7.002, 19.685], [7.35, 5.518, 21.903], [9.729, 7.271, 16.225], [7.35, 0.269, 21.897], [5.601, 5.849, 23.714], [0.331, 2.989, 21.699], [3.848, 1.74, 23.283], [2.264, 9.57, 20.07], [2.097, 0.6, 23.7], [0.426, 2.991, 17.75], [5.596, 3.037, 23.667], [0.35, 0.338, 18.595], [2.107, 8.292, 23.646], [3.866, 8.242, 21.694], [0.343, 1.741, 23.282], [8.59, 3.544, 15.394], [3.857, 6.995, 23.282], [5.19, 1.906, 19.123], [9.103, 8.29, 23.66], [6.157, 3.118, 13.902], [2.103, 5.853, 23.706], [2.09, 3.039, 23.649], [5.602, 9.654, 22.178], [8.944, 10.428, 17.534], [9.099, 0.594, 23.708], [3.852, 0.269, 21.888], [5.607, 8.291, 23.658], [0.241, 5.538, 19.324], [7.336, 3.221, 19.488], [5.602, 4.404, 22.19], [2.483, 1.784, 19.356], [3.782, 3.377, 19.523], [1.931, 4.377, 20.057], [6.474, 6.224, 17.159], [5.594, 0.594, 23.706], [9.21, 4.087, 20.007], [10.274, 5.534, 17.384], [7.346, 1.741, 23.29], [5.541, 9.476, 20.018], [9.098, 9.654, 22.181], [6.116, 7.947, 15.231], [9.105, 5.847, 23.712], [3.856, 2.99, 21.701], [6.494, 6.513, 19.178], [3.854, 5.516, 21.898], [5.657, 9.318, 16.668], [7.1, 0.318, 16.833], [7.076, 4.216, 17.869], [5.546, 4.229, 20.149], [9.09, 3.038, 23.666], [7.344, 2.987, 21.705], [2.1, 9.658, 22.174], [9.067, 9.557, 20.021], [0.348, 5.515, 21.897], [4.0, 0.218, 19.439], [8.64, 1.705, 18.844], [0.231, 2.113, 19.451], [10.273, 8.679, 17.536], [9.919, 0.402, 15.784], [8.979, 8.52, 14.742], [0.446, 8.778, 19.48], [3.943, 10.2, 17.598], [0.346, 8.24, 21.697], [7.354, 6.994, 23.289], [7.724, 4.251, 13.728], [7.356, 8.239, 21.7], [3.914, 4.229, 12.678], [4.356, 2.84, 13.749], [3.501, 1.272, 13.44], [10.047, 3.937, 16.399], [7.05, 6.054, 13.453], [3.952, 7.104, 19.526], [1.497, 7.058, 19.196], [9.564, 10.189, 14.057], [8.094, 6.253, 16.022], [4.637, 6.676, 13.711], [4.932, 7.566, 17.407], [7.468, 7.773, 13.988], [6.404, 2.471, 16.259], [5.878, 0.538, 12.762], [1.71, 5.438, 13.001], [8.697, 4.047, 12.049], [4.795, 10.325, 15.134], [1.95, 1.205, 16.447]]}, "structure_after_r2SCAN": {"cell_angstrom": [10.5, 10.5, 29.0], "elements": "O O O O O O Si Si Si O O O Si O Si Si Si Si O O O O O Si O O O Si O O Si O O O Si O O O Si O O Si O O O O O Si Si O Si O O O O O Si O O Si O Si O Si Si Si O O Si O O O O Hf Hf O Hf Hf O O Hf O O O Hf O O O O O O O Hf O Hf O O O O O Hf Hf O O O Hf Hf Hf O Hf O Hf O O O Hf O Hf O O O O O Hf O O O O O Hf O O Hf O Hf O O O Hf O O Hf Hf O O Ga O Ga O Sr O Ga O Sr O Ga Sr O O O O Sr", "tags": "110011000000110100011000011101011011011011000001000010111000010101010111122221121222212121222121212221222112111121121212212111122212111111112212111111111111111111", "positions_angstrom": [[0.618, 6.62, 14.846], [3.036, 5.44, 10.568], [2.245, 6.961, 6.073], [9.739, 0.756, 5.286], [0.418, 1.162, 11.01], [7.242, 10.457, 10.266], [4.377, 3.445, 6.854], [8.325, 4.834, 6.634], [2.793, 5.748, 7.001], [3.972, 4.904, 6.222], [1.731, 2.239, 8.924], [9.006, 8.667, 5.614], [4.773, 0.019, 13.478], [4.167, 9.145, 12.791], [6.05, 4.673, 8.862], [7.322, 10.219, 11.894], [5.438, 9.182, 6.69], [8.047, 7.608, 6.411], [8.058, 1.578, 7.057], [1.559, 3.415, 11.312], [3.969, 7.803, 10.645], [2.16, 9.079, 7.823], [0.265, 2.458, 6.863], [9.608, 6.411, 8.645], [4.755, 3.789, 8.414], [7.219, 4.07, 9.872], [7.758, 7.658, 17.158], [0.803, 10.12, 11.25], [3.973, 8.956, 6.015], [3.816, 2.924, 15.451], [6.451, 1.424, 6.934], [8.562, 0.361, 12.686], [0.891, 3.911, 14.774], [10.213, 9.863, 7.493], [8.738, 4.302, 10.48], [9.851, 3.26, 9.848], [1.187, 9.284, 5.416], [5.504, 5.985, 9.622], [2.541, 4.556, 11.796], [9.506, 5.06, 7.747], [9.288, 5.835, 10.129], [1.499, 5.356, 14.452], [5.422, 9.258, 8.333], [1.712, 4.614, 7.473], [3.032, 2.526, 6.74], [6.487, 8.022, 6.284], [5.645, 2.652, 6.222], [3.97, 6.458, 9.762], [9.346, 2.083, 6.197], [3.34, 6.514, 8.314], [2.411, 8.58, 6.287], [6.914, 4.845, 7.481], [7.193, 8.625, 12.036], [8.411, 7.38, 8.02], [0.24, 9.323, 9.951], [0.522, 9.625, 12.745], [0.741, 2.518, 10.236], [0.404, 7.352, 8.416], [8.251, 6.157, 5.697], [1.647, 2.975, 7.495], [6.047, 0.08, 6.131], [3.799, 9.309, 11.181], [5.942, 1.275, 8.467], [3.981, 4.456, 15.989], [10.173, 9.781, 5.872], [5.888, 10.443, 9.372], [8.738, 3.546, 5.713], [4.69, 10.402, 10.44], [0.667, 8.96, 8.437], [3.896, 4.444, 17.608], [2.37, 9.918, 11.026], [2.94, 5.485, 15.257], [5.422, 4.977, 15.478], [2.252, 4.116, 21.768], [9.249, 4.109, 21.774], [0.5, -0.026, 21.477], [0.506, 6.699, 22.87], [7.769, 7.647, 19.235], [9.546, 6.71, 19.366], [7.503, 5.224, 21.49], [9.539, 7.087, 15.894], [7.503, -0.025, 21.484], [5.755, 5.555, 23.301], [0.485, 2.696, 21.286], [4.002, 1.446, 22.869], [2.415, 9.252, 19.671], [2.25, 0.306, 23.287], [0.616, 2.926, 17.431], [5.749, 2.744, 23.254], [0.591, 0.14, 18.299], [2.26, 7.999, 23.233], [4.019, 7.948, 21.281], [0.497, 1.447, 22.869], [8.632, 3.143, 15.146], [4.01, 6.701, 22.869], [5.275, 1.609, 18.6], [9.256, 7.996, 23.247], [6.208, 2.997, 13.75], [2.256, 5.559, 23.293], [2.244, 2.746, 23.236], [5.756, 9.361, 21.765], [9.245, 10.323, 17.305], [9.252, 0.301, 23.294], [4.005, -0.025, 21.475], [5.76, 7.997, 23.244], [0.341, 5.239, 18.863], [7.544, 2.978, 19.102], [5.755, 4.11, 21.777], [2.654, 1.513, 18.997], [3.979, 3.094, 19.12], [2.017, 4.017, 19.644], [6.638, 5.875, 16.876], [5.747, 0.301, 23.292], [9.342, 3.879, 19.636], [10.084, 5.328, 17.028], [7.5, 1.447, 22.876], [5.693, 9.199, 19.59], [9.251, 9.36, 21.767], [6.078, 7.97, 14.704], [9.258, 5.554, 23.298], [4.01, 2.696, 21.288], [6.573, 6.17, 18.925], [4.007, 5.223, 21.484], [5.779, 8.992, 16.362], [7.321, -0.231, 16.846], [7.176, 3.898, 17.46], [5.733, 3.866, 19.764], [9.243, 2.744, 23.252], [7.498, 2.694, 21.291], [2.254, 9.365, 21.761], [9.168, 9.283, 19.555], [0.502, 5.222, 21.484], [4.126, -0.094, 19.021], [8.892, 1.535, 18.492], [0.568, 1.956, 19.11], [10.292, 8.48, 17.189], [10.068, 0.284, 15.523], [8.92, 8.35, 14.408], [0.588, 8.478, 19.075], [3.986, 9.78, 17.232], [0.5, 7.946, 21.284], [7.508, 6.701, 22.876], [7.675, 4.296, 13.708], [7.509, 7.945, 21.286], [3.887, 4.109, 12.562], [4.42, 2.769, 13.612], [3.612, 1.156, 13.376], [10.072, 3.703, 16.045], [6.867, 5.964, 12.992], [4.033, 6.824, 19.081], [1.592, 6.761, 18.717], [9.646, 10.014, 13.86], [8.072, 5.81, 15.308], [4.55, 6.58, 13.412], [5.096, 7.21, 17.02], [7.434, 7.624, 13.504], [6.59, 1.933, 15.918], [6.044, 0.458, 12.613], [1.856, 5.573, 12.872], [8.744, 4.073, 12.074], [5.148, 10.482, 15.041], [2.148, 0.994, 15.93]]}, "run_times": ["melt and quench of 2 cells with the learned potential PET-MAD, 64 runs (162 atoms): 2,303 to 5,479 s each on 4 vCPUs (AMD EPYC, Intel Xeon).", "r²SCAN relaxation, 128 runs (162 atoms): 106 to 926 s each on 16 vCPUs (AMD EPYC, Intel Xeon).", "HSE06 single point, 4 runs (162 atoms): 407 to 569 s each on 16 vCPUs (AMD EPYC)."]}